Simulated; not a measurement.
{"formula": "V2Mn3Si", "space_group": "Cmmm", "property": "magnetic ground state among collinear orders", "method": {"name": "r²SCAN", "program": "dft", "known_error": "On metals of V to Ni other than oxides and halides in our tests, it told rightly whether a magnet has a net moment or is an antiferromagnet in 82 of 96, made strong magnets' net moments 14% too large on average, and gave moments to 13 of 22 that have no magnetic order. Its competing phases and elements may have used any of our builds. Put on one zero, their energies agreed within 0.13 meV per atom in nine of ten, but about one magnetic run in fifty ended in another state."}, "notes": ["The moments are spins alone, and a site's is that within a sphere whose radius is about 0.4 of its atom's shortest bond.", "A label such as Mn1 counts that element's sites, in the structure's order.", "The polarisation is averaged over about 0.1 eV.", "Moments that are too large can reverse the polarisation's sign, as they do in iron.", "In our tests r²SCAN made most magnetic metals' net moments too large, a few by over half. A weak moment can be several times too large, and even a large one may not be real.", "r²SCAN's large moments on V or Mn made several metals' volumes over 5% too large in our tests."], "caution": "Some of these results are doubtful; see the notes after them.", "values": {"magnetic_order": "ferrimagnetic", "kind_of_order_is_decided_in_this_method": true, "net_moment_μB_per_formula_unit": 4.87, "magnetisation_T": 0.71, "site_moments_μB": {"V": -1.9, "Mn1": 3.05, "Mn2": 3.16, "Si": -0.06}, "spin_polarisation_at_fermi_level_percent": 48, "list_of_orders": [{"order": "the ground state's order (spins opposed in all of the Mn1–V pairs at 2.54 Å, all of the Mn2–V pairs at 2.58 Å, all at 2.65 Å, none of the Mn1–Mn2 pairs at 2.90 Å, none of the Mn2–Mn2 pairs at 2.91 Å and none of the Mn1–Mn1 pairs at 3.15 Å)", "energy_meV_per_magnetic_atom": 0}, {"order": "spins opposed in all of the Mn1–V pairs at 2.54 Å, all of the Mn2–V pairs at 2.58 Å, none at 2.65 Å, none of the Mn1–Mn2 pairs at 2.90 Å, all of the Mn2–Mn2 pairs at 2.91 Å and none of the Mn1–Mn1 pairs at 3.15 Å", "energy_meV_per_magnetic_atom": 179}, {"order": "spins opposed in all of the Mn1–V pairs at 2.54 Å, half of the Mn2–V pairs at 2.58 Å, all at 2.65 Å, half of the Mn1–Mn2 pairs at 2.90 Å, half of the Mn2–Mn2 pairs at 2.91 Å and none of the Mn1–Mn1 pairs at 3.15 Å (1.4 μB on V)", "energy_meV_per_magnetic_atom": 239}]}, "structure": {"cell": {"a": 4.094, "b": 12.367, "c": 3.146}, "sites": [["V", "4i", 0, 0.3385, 0], ["Mn", "2c", 0.5, 0, 0.5], ["Mn", "4j", 0, 0.1666, 0.5], ["Si", "2a", 0, 0, 0]], "relaxed_in": "r²SCAN", "starting_structure": "a calculated one from the Alexandria database"}, "ground_state": {"method": "r²SCAN", "program": "dft", "energy_above_hull_meV_per_atom": 38}, "notes_on_the_results": {"notes": ["By their coarse meshes of k-points, the list's energies can be several meV off.", "Spins are opposed in all of the Mn1–V pairs at 2.54 Å and in all of the Mn2–V pairs at 2.58 Å.", "This is the lowest state found from 33 collinear starts. The list's distances and energies, per V or Mn atom, are from rougher runs with fewer k-points, on the structure relaxed from parallel spins. Some spins of a parallel start turned over by themselves, so there is no relaxed parallel state to compare with. The list leaves out further states, from +256 up."]}}